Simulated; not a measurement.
{"reaction": "[Mo(OH)₄(H₂O)₂] + C₃H₄O₄ ⇌ [MoO(C₃H₂O₄)(H₂O)₃] + 2 H₂O", "what": "Exchange of hydroxide, oxide or water for C₃H₄O₄, to give Mo(IV) with 1 × malonate, at a net charge of 0", "ligand": {"name": "malonate", "as_a_neutral_molecule": "C₃H₄O₄", "SMILES_without_its_movable_protons,_and_with_its_donors_numbered": "[O-:1]C(=[O:2])CC([O-:3])=[O:4]"}, "about": "An equilibrium in water at 25 °C and infinite dilution, of the sort that decides what wet etches, cleans and polishes dissolve and keep in solution. A complex here has one central atom, and is given in its lowest form found, with whatever number of bound waters that has. Ions and ligands are crossed to fill series, so many of these species would really precipitate, polymerise or react further, or form too slowly to be seen, and none of that is considered.", "series": ["Exchange of hydroxide, oxide or water for C₃H₄O₄, to give M(IV) with 1 × malonate, at a net charge of 0", "Exchange of hydroxide, oxide or water for L, with a charge of 0, to give Mo(IV) with 1 × L, at a net charge of 0", "Exchange of hydroxide, oxide or water for C₃H₄O₄, to give Mo(IV) with n × malonate, at a net charge of 0", "Exchange of hydroxide, oxide or water for C₃H₄O₄, to give Mo(IV) with 1 × malonate, at a net charge of q"], "method": {"solvent": "There are two models of the water, both inside a continuum. The fuller one gives each solute 12 explicit outer waters, beyond any that are bound to its centre. The other has no outer waters. The continuum has no hydrogen bonds, and hydrates small or highly charged ions too weakly, so without outer waters a reaction that neutralises charge is often too favourable by many powers of ten.", "structures": "The learned potential OrbMol-v2, with a cheap continuum and corrections from DFT, searched the number of bound waters, the donors, the protons' places, the shape and the conformation. The lowest forms were then relaxed in B3LYP-D4 by PySCF, in C-PCM water with SMD's radii, with def2-SVP on H to F, def2-TZVP on heavier atoms (less the main groups' f functions), and diffuse functions on N, chalcogens and halogens. They were ranked by their free energy in ωB97M-V, the main method, less 8 kJ/mol for each bound water, which is our estimate of its gain from outer waters. The lowest was given outer waters, as were any close second and any likely form with one or two more bound waters, which may last only among outer ones. The lowest of those was then taken, by that method and the potential's vibrations, or by DFT's own where those were in doubt. It's used in every method. The model with no outer waters uses the form from which that cluster was begun, which needn't be its own lowest. Except under its clusters, a species is described below as it is with no outer waters.", "outer_waters": "The learned potential searched about 250 arrangements of the outer waters on that form, and B3LYP-D4 relaxed the whole of the likeliest cluster in which the solute keeps its protons and ligands. Its vibrations are from one-sided differences of DFT's forces, less the potential's estimate of their anharmonic error. A solute X has the chemical potential of X(H₂O)₁₂, less that of (H₂O)₁₂ at a twelfth of the liquid's concentration. One minimum so stands for the liquid's many arrangements. Bound waters may come off as it relaxes, which leaves more than 12 outer ones, and those further ones are subtracted at water's own chemical potential. The solute's conformation isn't searched again among the waters, so it may keep an inner hydrogen bond that they would really open. A free ligand, or an ion with only water's ligands, usually has the mean of two or three independent searches. Any CCSD(T) value with outer waters is ωB97M-V's, plus what CCSD(T) changes in the reaction without them, in which each proton is for this counted as H₃O⁺ less H₂O. There is none if a species has another form among the waters.", "free_energies": "All methods share the terms for nuclear motion: a rigid rotor with B3LYP-D4's unscaled harmonic vibrations, from differences of its forces, with Grimme's free-rotor entropy for modes under about 100 cm⁻¹. Small imaginary wavenumbers, which waters' nearly free turns often give, count as real. The terms include the spin's multiplicity and the symmetry number, which for a complex and its clusters is that of its donors on the nearest ideal polyhedron, halved if it's chiral and its ligand isn't. A linear complex has the whole molecule's, if that is larger. Other forms, conformers and orbital degeneracy aren't counted. Solutes are at 1 mol/L, and water is the pure liquid.", "stand_ins": "So it searched again, with a closed-shell element standing in for the centre, for the outer waters of [Mo(OH)₄(H₂O)₂], and for the outer waters of [MoO(C₃H₂O₄)(H₂O)₃]. DFT relaxed both results with the real element, and the second was taken if it was clearly lower or a new form.", "open_forms": "Where one of the free ligand's lowest forms was closed by a hydrogen bond from an acidic OH, its open conformers were searched too, and the lowest was also given outer waters, unless it lay far higher.", "energies": "Final energies are single points by PySCF, in the def2-TZVPD basis with density fitting, in SMD's continuum of water at 25 °C, with SMD18's radii for Br and I and at least 2 Å for each metal. Elements past Kr have def2's scalar-relativistic core potentials, and there is no other relativity, no spin–orbit coupling and no counterpoise correction. The second continuum is C-PCM, with 1.2 times the van der Waals radii (1.32 Å for H, and at least 2.4 Å for metals) and no surface tensions. The values in a vacuum are on the same structures. There most ions with two or more negative charges don't bind their last electrons, which only the basis holds in. Open shells are unrestricted. Several fillings of the centre's open shell were tried where its levels lie close.", "water": "With outer waters, a water molecule's chemical potential is the step from (H₂O)₁₂ to (H₂O)₁₃, by the means of about 16 searches of each. Without them, it's that of one molecule in the continuum, at 55.34 mol/L.", "properties": "Charges, spins and Wiberg's bond orders are of ωB97M-V's orbitals in SMD, in intrinsic atomic orbitals that are built on the free atoms' Hartree–Fock orbitals. The frontier levels are that calculation's too, where the lowest empty one is often a diffuse state, and the dipole is about the centre of mass.", "tests": "Of 464 species that were searched again with twice the starts, 13 came out over 14 kJ/mol lower with outer waters, which is 2.5 powers of ten in a constant, and 13 as much higher. The largest fall was 25 kJ/mol. Of 925 searches of outer waters on ions that had several, 1 ended over 25 kJ/mol above their middle one, or the lower of two. Such a stray is left out, but wouldn't be noticed in a complex with a ligand, which nearly always has only one. In 189 reactions with no outer waters, ωB97M-V/def2-QZVPPD was 2.9 kJ/mol from the main method on average (4.2% of their free energies' mean size). In 189 reactions with no outer waters, ωB97M-V by Psi4 was 0.9 kJ/mol from the main method on average (1.3% of their free energies' mean size).", "runs": "The runs below include those on rival forms, whose warnings needn't apply to the forms that are used."}, "results": [{"model": "with 12 outer waters", "equation": "[Mo(OH)₄(H₂O)₂] + C₃H₄O₄ ⇌ [MoO(C₃H₂O₄)(H₂O)₃] + 2 H₂O", "known_error": "We found too few measured constants of this sort to check it. As a rough guide, this is the check of our binding constants. Against 553 binding constants that were measured, or follow from measured constants, ωB97M-V's values with 12 outer waters were 2.5 powers of ten off on average (50% of their mean size), with a mean error of +1.8.", "scatter": "Independent searches of one solute's outer waters scatter by about 6 kJ/mol, which here is a standard deviation of about 1.4 in the value.", "log₁₀ K of exchange": {"ωB97M-V": 7.0, "PBE0-D3(BJ)": 3.9, "r²SCAN-D4": -0.4}, "agreement": "The 3 methods differ in sign, and span 7.4, or 106% of ωB97M-V's value. They share the structures and the model of the water, whose errors aren't in that spread."}, {"model": "with no outer waters", "equation": "[Mo(OH)₄(H₂O)₂] + C₃H₄O₄ ⇌ [MoO(C₃H₂O₄)(H₂O)₃] + 2 H₂O", "known_error": "We found too few measured constants of this sort to check it. As a rough guide, this is the check of our binding constants. Against 553 binding constants that were measured, or follow from measured constants, ωB97M-V's values with no outer waters were 9.3 powers of ten off on average (185% of their mean size), with a mean error of +9.3.", "log₁₀ K of exchange": {"ωB97M-V": 11.5, "PBE0-D3(BJ)": 8.4, "r²SCAN-D4": 5.1, "LC-ωPBE-D3(BJ)": 9.1}, "agreement": "The 4 methods agree in sign, and span 6.4, or 56% of ωB97M-V's value. They share the structures and the model of the water, whose errors aren't in that spread.", "in_another_continuum": {"ωB97M-V in C-PCM": 10.5}}], "free_energy's_parts_kJ_per_mol": {"ωB97M-V energy in a vacuum": 16.4, "ωB97M-V SMD solvation": -81.3, "B3LYP-D4 nuclear motion, with spin and symmetry": -0.5, "total with no outer waters": -65.4, "ωB97M-V change to the model with outer waters": 25.2, "total with 12 outer waters": -40.2}, "species": [{"species": "[Mo(OH)₄(H₂O)₂]", "spin": "triplet", "spins_tried": ["triplet", "singlet"], "ωB97M-V_⟨S²⟩": 2.008, "coordination_number": 6, "shape": "distorted octahedral", "opposite_each_other": ["H₂O and OH", "H₂O and OH", "OH and OH"], "bonds_to_the_centre": [{"donor": "OH", "B3LYP-D4_lengths_Å": [1.922, 1.964, 1.965, 2.004], "ωB97M-V_bond_orders": [0.83, 0.73, 0.72, 0.67]}, {"donor": "H₂O", "B3LYP-D4_lengths_Å": [2.243, 2.336], "ωB97M-V_bond_orders": [0.25, 0.21]}], "ωB97M-V_charges_e": {"Mo": 1.69, "OH, on average": -0.5, "H₂O, on average": 0.15}, "ωB97M-V_spin_on_the_centre": 1.86, "most_positive_proton": {"on": "O", "ωB97M-V_charge_e": 0.439, "B3LYP-D4_bond_length_Å": 0.972}, "ωB97M-V_levels_eV": {"highest filled": -8.142, "lowest empty": 0.595}, "ωB97M-V_dipole_D": 12.81, "ωB97M-V_SMD_solvation_energy_kJ_per_mol": -195.0, "B3LYP-D4_zero_point_energy_kJ_per_mol": 265.1, "symmetry_number": 2, "searched": {"relaxations by the learned potential": 660, "constitutions ranked by DFT": 36, "forms that DFT began to relax": 19}, "other_forms": [{"form": "[Mo(OH)₄(H₂O)]", "spin": "triplet", "shape": "trigonal bipyramidal", "donors": {"OH": 4, "H₂O": 1}, "free_energy_above_it_with_no_outer_waters_kJ_per_mol": {"ωB97M-V": -6.7, "PBE0-D3(BJ)": -12.8, "r²SCAN-D4": -6.5, "LC-ωPBE-D3(BJ)": -9.7}}, {"form": "[MoO(OH)₂(H₂O)₂]", "spin": "singlet", "shape": "square pyramidal", "donors": {"H₂O": 2, "OH": 2, "O": 1}, "free_energy_above_it_with_no_outer_waters_kJ_per_mol": {"ωB97M-V": 14.5, "PBE0-D3(BJ)": 26.6, "r²SCAN-D4": 43.4, "LC-ωPBE-D3(BJ)": 31.9}}], "forms_compared_with_outer_waters": {"about": "Each is from its own search, and as DFT left it. Their free energies are by ωB97M-V and the learned potential's vibrations, and are unsure by about 10 kJ/mol. ", "forms": [{"form": "[Mo(OH)₄(H₂O)₂]", "spin": "triplet", "shape": "octahedral", "donors": {"OH": 4, "H₂O": 2}, "free_energy_kJ_per_mol": 0}, {"form": "[Mo(OH)₄(H₂O)]", "spin": "triplet", "shape": "trigonal bipyramidal", "donors": {"OH": 4, "H₂O": 1}, "free_energy_kJ_per_mol": 23}]}, "its_clusters_with_outer_waters": [{"hydrogen_bonds_given_to_the_outer_waters": 7, "hydrogen_bonds_taken_from_them": 7, "ωB97M-V_charge_on_them_e": -0.03, "B3LYP-D4_bonds_to_the_centre_Å": {"OH": [1.901, 1.989, 1.991, 2.037], "H₂O": [2.216, 2.295]}, "ωB97M-V_chemical_potential_less_that_with_no_outer_waters_kJ_per_mol": -21.1}, {"hydrogen_bonds_given_to_the_outer_waters": 7, "hydrogen_bonds_taken_from_them": 6, "ωB97M-V_charge_on_them_e": 0.01, "B3LYP-D4_bonds_to_the_centre_Å": {"OH": [1.936, 1.955, 1.976, 2.065], "H₂O": [2.17, 2.289]}, "ωB97M-V_chemical_potential_less_that_with_no_outer_waters_kJ_per_mol": -24.9}]}, {"species": "C₃H₄O₄", "spin": "singlet", "the_ligands'_movable_protons_are_on": {"carboxyl O": 2}, "most_positive_proton": {"on": "O", "ωB97M-V_charge_e": 0.434, "B3LYP-D4_bond_length_Å": 0.977}, "ωB97M-V_most_negative_donor's_charge_e": -0.59, "ωB97M-V_levels_eV": {"highest filled": -10.992, "lowest empty": 0.852}, "ωB97M-V_dipole_D": 4.01, "ωB97M-V_SMD_solvation_energy_kJ_per_mol": -56.5, "B3LYP-D4_zero_point_energy_kJ_per_mol": 200.4, "symmetry_number": 1, "searched": {"relaxations by the learned potential": 352, "constitutions ranked by DFT": 2, "forms that DFT began to relax": 8}, "other_forms": [{"form": "C₃H₄O₄", "spin": "singlet", "the_ligands'_movable_protons_are_on": {"carboxyl O": 2}, "conformation": "closed by a hydrogen bond from an acidic OH to another of its oxygens", "free_energy_above_it_with_no_outer_waters_kJ_per_mol": {"ωB97M-V": -3.6, "PBE0-D3(BJ)": -7.9, "r²SCAN-D4": -8.0, "LC-ωPBE-D3(BJ)": -5.3}}], "forms_compared_with_outer_waters": {"about": "Each is from its own search, and as DFT left it. Their free energies are by ωB97M-V and the learned potential's vibrations, and are unsure by about 10 kJ/mol. ", "forms": [{"form": "C₃H₄O₄", "spin": "singlet", "the_ligands'_movable_protons_are_on": {"carboxyl O": 2}, "free_energy_kJ_per_mol": 0}, {"form": "C₃H₄O₄", "spin": "singlet", "the_ligands'_movable_protons_are_on": {"carboxyl O": 2}, "conformation": "closed by a hydrogen bond from an acidic OH to another of its oxygens", "free_energy_kJ_per_mol": 7}]}, "its_clusters_with_outer_waters": [{"hydrogen_bonds_given_to_the_outer_waters": 2, "hydrogen_bonds_taken_from_them": 4, "ωB97M-V_charge_on_them_e": 0.11, "ωB97M-V_chemical_potential_less_that_with_no_outer_waters_kJ_per_mol": 4.6}, {"hydrogen_bonds_given_to_the_outer_waters": 2, "hydrogen_bonds_taken_from_them": 5, "ωB97M-V_charge_on_them_e": 0.05, "ωB97M-V_chemical_potential_less_that_with_no_outer_waters_kJ_per_mol": -3.6}, {"hydrogen_bonds_given_to_the_outer_waters": 2, "hydrogen_bonds_taken_from_them": 3, "ωB97M-V_charge_on_them_e": 0.13, "ωB97M-V_chemical_potential_less_that_with_no_outer_waters_kJ_per_mol": 4.9}]}, {"species": "[MoO(C₃H₂O₄)(H₂O)₃]", "spin": "singlet", "spins_tried": ["triplet", "singlet"], "coordination_number": 6, "shape": "distorted octahedral", "opposite_each_other": ["H₂O and O", "H₂O and carboxyl O of C₃H₂O₄", "H₂O and carboxyl O of C₃H₂O₄"], "bonds_to_the_centre": [{"donor": "carboxyl O of C₃H₂O₄", "B3LYP-D4_lengths_Å": [2.067, 2.07], "ωB97M-V_bond_orders": [0.46, 0.46]}, {"donor": "O", "B3LYP-D4_lengths_Å": [1.68], "ωB97M-V_bond_orders": [1.99]}, {"donor": "H₂O", "B3LYP-D4_lengths_Å": [2.146, 2.166, 2.398], "ωB97M-V_bond_orders": [0.33, 0.32, 0.17]}], "ωB97M-V_charges_e": {"Mo": 1.43, "C₃H₂O₄": -1.36, "H₂O, on average": 0.17, "O": -0.58}, "most_positive_proton": {"on": "O", "ωB97M-V_charge_e": 0.443, "B3LYP-D4_bond_length_Å": 0.972}, "ωB97M-V_levels_eV": {"highest filled": -7.773, "lowest empty": 0.564}, "ωB97M-V_dipole_D": 21.59, "ωB97M-V_SMD_solvation_energy_kJ_per_mol": -271.2, "B3LYP-D4_zero_point_energy_kJ_per_mol": 347.3, "symmetry_number": 1, "searched": {"relaxations by the learned potential": 440, "constitutions ranked by DFT": 61, "forms that DFT began to relax": 18}, "other_forms": [{"form": "[Mo(C₃H₂O₄)(OH)₂(H₂O)₂]", "spin": "triplet", "shape": "octahedral", "donors": {"carboxyl O of C₃H₂O₄": 2, "H₂O": 2, "OH": 2}, "free_energy_above_it_with_no_outer_waters_kJ_per_mol": {"ωB97M-V": 9.5, "PBE0-D3(BJ)": -13.0, "r²SCAN-D4": -28.2, "LC-ωPBE-D3(BJ)": -11.0}}, {"form": "[MoO(C₃H₂O₄)(H₂O)₂]", "spin": "singlet", "shape": "square pyramidal", "donors": {"carboxyl O of C₃H₂O₄": 2, "H₂O": 2, "O": 1}, "free_energy_above_it_with_no_outer_waters_kJ_per_mol": {"ωB97M-V": 6.6, "PBE0-D3(BJ)": 0.4, "r²SCAN-D4": 5.4, "LC-ωPBE-D3(BJ)": 3.7}}], "B3LYP-D4_harmonic_wavenumbers_cm⁻¹": "46 57 95 101 105 112 144 149 165 166 204 222 240 257 270 302 306 316 324 354 379 408 417 456 460 525 582 657 666 680 747 840 944 971 973 985 1158 1294 1296 1373 1405 1573 1589 1591 1639 1665 3056 3168 3723 3725 3753 3799 3802 3830", "B3LYP-D4_atoms_Å": "Mo 0.000 0.000 0.000; O 0.440 -1.426 -1.431; C -0.421 -1.980 -2.236; O -0.068 -2.728 -3.150; C -1.903 -1.715 -1.990; C -2.311 -0.245 -1.927; O -1.682 0.525 -1.086; O -3.234 0.173 -2.630; H -2.148 -2.157 -1.009; H -2.494 -2.222 -2.759; O -0.146 2.000 0.767; O 2.094 -0.141 0.534; O -0.582 -0.845 1.331; O 1.024 1.311 -1.727; H 0.637 2.535 0.976; H -0.825 2.603 0.420; H 2.604 0.649 0.777; H 2.682 -0.704 0.003; H 1.654 0.824 -2.281; H 1.495 2.110 -1.440", "forms_compared_with_outer_waters": {"about": "Each is from its own search, and as DFT left it. Their free energies are by ωB97M-V and the learned potential's vibrations, and are unsure by about 10 kJ/mol. ", "forms": [{"form": "[MoO(C₃H₂O₄)(H₂O)₃]", "spin": "singlet", "shape": "octahedral", "donors": {"carboxyl O of C₃H₂O₄": 2, "H₂O": 3, "O": 1}, "free_energy_kJ_per_mol": 0}, {"form": "[Mo(C₃H₂O₄)(OH)₂(H₂O)₂]", "spin": "triplet", "shape": "octahedral", "donors": {"carboxyl O of C₃H₂O₄": 2, "H₂O": 2, "OH": 2}, "free_energy_kJ_per_mol": 4}]}, "its_clusters_with_outer_waters": [{"hydrogen_bonds_given_to_the_outer_waters": 5, "hydrogen_bonds_taken_from_them": 4, "ωB97M-V_charge_on_them_e": 0.21, "B3LYP-D4_bonds_to_the_centre_Å": {"carboxyl O of C₃H₂O₄": [2.084, 2.09], "O": [1.683], "H₂O": [2.114, 2.155, 2.442]}, "ωB97M-V_chemical_potential_less_that_with_no_outer_waters_kJ_per_mol": -13.9}], "the_first_cluster's_B3LYP-D4_atoms_Å": "Mo 0.000 0.000 0.000; O -0.082 -2.086 -0.084; C -0.555 -2.760 -1.083; O -0.149 -3.900 -1.350; C -1.633 -2.105 -1.937; C -1.143 -0.868 -2.683; O -0.590 0.077 -1.997; O -1.297 -0.779 -3.910; H -2.441 -1.774 -1.263; H -2.033 -2.830 -2.653; O 0.890 1.878 -0.384; O 1.396 -0.241 1.624; O -1.373 0.429 0.873; O 2.088 -0.609 -1.109; H 1.717 2.088 0.114; H 0.932 2.257 -1.312; H 2.096 0.464 1.624; H 1.856 -1.127 1.716; H 2.283 -1.581 -0.993; H 2.824 -0.149 -0.675; O 6.557 -3.271 -3.196; H 6.899 -2.750 -2.453; H 6.991 -2.892 -3.976; O 2.611 -3.265 -0.920; H 3.087 -3.343 -1.789; H 1.726 -3.663 -1.058; O 3.775 -3.221 -3.366; H 4.758 -3.195 -3.317; H 3.500 -2.310 -3.609; O 2.353 3.448 3.477; H 1.384 3.498 3.299; H 2.418 2.818 4.227; O 2.834 -0.568 -3.785; H 2.552 -0.498 -2.841; H 3.625 -0.011 -3.849; O 0.043 0.660 3.953; H 0.800 0.865 4.541; H 0.455 0.250 3.163; O 2.625 -2.590 1.773; H 2.760 -2.878 0.841; H 3.513 -2.546 2.160; O 2.948 1.929 1.357; H 2.818 2.531 2.145; H 3.895 1.935 1.151; O -0.352 3.187 2.941; H -0.980 3.673 3.495; H -0.329 2.270 3.317; O 0.722 0.980 -4.792; H 1.488 0.418 -4.536; H -0.059 0.435 -4.543; O 0.899 2.885 -2.834; H 1.680 3.415 -3.051; H 0.834 2.205 -3.557; O 2.294 1.461 5.480; H 3.037 0.838 5.506; H 2.157 1.725 6.404"}], "run_times": ["a search by a learned potential (OrbMol-v2, with a cheap continuum), with single points by B3LYP-D4 in C-PCM water in PySCF, 4 runs (3 to 15 atoms): 18 to 249 s each on 8 vCPUs (AMD EPYC).", "relaxation of the likeliest forms by B3LYP-D4 in C-PCM water, in PySCF, 5 runs (15 to 23 atoms): 93 to 814 s each on 8 vCPUs (AMD EPYC, Intel Xeon).", "a search by a learned potential (OrbMol-v2, with a cheap continuum), with single points and forces by B3LYP-D4 in C-PCM water in PySCF, 4 runs (11 to 15 atoms): 156 to 299 s each on 8 vCPUs (AMD EPYC).", "relaxation of the likeliest forms by B3LYP-D4 in C-PCM water, in PySCF, 3 runs (3 to 11 atoms): 17 to 144 s each on 4 vCPUs (AMD EPYC).", "vibrations by B3LYP-D4 in C-PCM water, in PySCF, 4 runs (3 to 12 atoms): 5 to 328 s each on 4 vCPUs (AMD EPYC, Intel Xeon).", "def2-TZVPD single points in PySCF, in four functionals in SMD water, and in ωB97M-V also in C-PCM and a vacuum, 22 runs (3 to 23 atoms): 11 to 1,898 s each on 4 vCPUs (AMD EPYC, Intel Xeon).", "vibrations by B3LYP-D4 in C-PCM water, in PySCF, 5 runs (12 to 20 atoms): 169 to 537 s each on 16 vCPUs (AMD EPYC, Intel Xeon).", "a search of outer waters by a learned potential (OrbMol-v2, with a cheap continuum), 12 runs (47 to 56 atoms): 441 to 1,184 s each on 32 vCPUs (AMD EPYC, Intel Xeon).", "relaxation with outer waters by B3LYP-D4 in C-PCM water, in PySCF, 16 runs (47 to 56 atoms): 398 to 2,796 s each on 16 vCPUs (AMD EPYC, Intel Xeon).", "a search of outer waters by a learned potential (OrbMol-v2, with a cheap continuum), with a closed-shell stand-in for the centre, 6 runs (48 to 56 atoms): 566 to 1,977 s each on 32 vCPUs (AMD EPYC, Intel Xeon).", "def2-TZVPD single points in PySCF, in three functionals in SMD water, 10 runs (47 to 51 atoms): 655 to 1,326 s each on 16 vCPUs (AMD EPYC, Intel Xeon).", "vibrations with outer waters by B3LYP-D4 in C-PCM water, in PySCF, 12 runs (47 to 56 atoms): 1,468 to 2,559 s each on 32 vCPUs (AMD EPYC, Intel Xeon).", "a search by a learned potential (OrbMol-v2, with a cheap continuum), with single points and forces by B3LYP-D4 in C-PCM water in PySCF, 2 runs (23 to 26 atoms): 532 to 1,114 s each on 16 vCPUs (AMD EPYC).", "relaxation of the likeliest forms by B3LYP-D4 in C-PCM water, in PySCF (23 atoms): 1,457 s on 16 vCPUs (AMD EPYC).", "def2-TZVPD single points in PySCF, in three functionals in SMD water, 2 runs (56 atoms): 1,379 to 1,500 s each on 32 vCPUs (AMD EPYC).", "relaxation with outer waters by B3LYP-D4 in C-PCM water, in PySCF, 2 runs (56 atoms): 872 to 1,737 s each on 32 vCPUs (AMD EPYC)."]}